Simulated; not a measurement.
{"formula": "CeZnSn", "space_group": "P6_3/mmc", "property": "Bader charges", "method": {"name": "r²SCAN, with Bader's analysis of the density", "program": "our DFT code", "known_error": "In our tests on over 100 crystals, our DFT code's and VASP's mean charges of an element differed by 0.01 e in the median, and by about 0.3 e at most, in perchlorates, where our DFT code's match a calculation with all the electrons."}, "notes": ["Sites are numbered by element in the order of the structure's list, and are given only where an element's atoms differ by 0.05 e or more.", "A Bader charge is not an oxidation state: in a salt it's usually smaller, and in an alloy it also counts how the atoms share the space.", "Our own script averages the atoms' charges, and gives any maximum of the density on a bond between two like atoms of a non-metal or metalloid to those atoms.", "Electrons between the atoms, as in an electride, count as an atom's unless the density has a maximum there.", "The values leave out spin–orbit coupling.", "The remaining notes are on the crystal's structure and ground state.", "r²SCAN leaves the 4f electron of trivalent Ce at the Fermi level, which can make an insulator a metal. A partly filled 4f shell has several states in r²SCAN, and a calculation can end in one that is up to 0.1 eV per atom above the lowest.", "r²SCAN can give a metal moments that are too large, or that the real one lacks, and can choose the wrong order."], "caution": "The crystal's structure or ground state is in some doubt; see the notes after the results.", "values": {"mean_charges_e": {"Ce": 1.42, "Zn": -0.36, "Sn": -1.06}, "charges_of_unlike_sites_e": {"Ce1": 1.46, "Ce2": 1.37}, "mean_basin_volumes_Å3": {"Ce": 23.4, "Zn": 19.5, "Sn": 33.6}}, "structure": {"cell": {"a": 4.561, "c": 16.997}, "sites": [["Ce", "2a", 0, 0, 0], ["Ce", "2b", 0, 0, 0.25], ["Zn", "4f", "1/3", "2/3", 0.1582], ["Sn", "4f", "1/3", "2/3", 0.6173]], "relaxed_in": "r²SCAN", "starting_structure": "a calculated one from the Materials Project"}, "ground_state": {"method": "r²SCAN", "program": "our DFT code", "energy_above_hull_meV_per_atom": 0, "magnetic_order": "antiferromagnetic", "kind_of_order_is_decided_in_this_method": false}, "notes_on_the_results": {"notes": ["The remaining notes are on the crystal's structure and ground state.", "The magnetic order is undecided, since the lowest states are too close to rank with confidence.", "In its magnetic order, a distortion shifts atoms by up to 0.01 Å, which is averaged out in the structure that is given."]}, "run_times": {"this_property": ["Our DFT code, r²SCAN single point with Bader charges (24 atoms, 216 k-points, spin-polarised): 16 min on 16 vCPUs (AMD EPYC)."]}}